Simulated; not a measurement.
{"formula": "C5H6OS", "space_group": "P2_12_12_1", "property": "spin–orbit splittings at the band edges", "method": {"name": "r²SCAN with spin–orbit coupling", "program": "dft", "known_error": "In our tests on 11 semiconductors with no atom heavier than tellurium, r²SCAN's split-off energies were typically 5% under the measured ones (in Carrier and Wei, arXiv:cond-mat/0403409), while its gaps are usually too narrow, and its spin splittings have had only one test against measurement (Sakano et al., arXiv:1205.3005)."}, "notes": ["The bands, and so the gap, were made self-consistent with spin–orbit coupling, with no atom moved.", "Coordinates of k are in the reciprocal axes of the conventional cell.", "The remaining notes are on the crystal's structure and ground state.", "In a crystal of molecules, the gap in r²SCAN+rVV10 was typically 35 to 45% narrower than by G₀W₀ in our tests."], "structure": {"cell": {"a": 6.542, "b": 6.971, "c": 11.465}, "sites": [["C", "4a", 0.0244, 0.1222, 0.3044], ["C", "4a", 0.0892, 0.0042, 0.393], ["C", "4a", 0.1393, 0.0268, 0.7656], ["C", "4a", 0.1985, 0.5688, 0.9913], ["C", "4a", 0.217, 0.0813, 0.8712], ["H", "4a", -0.0034, 0.0703, 0.7266], ["H", "4a", 0.1138, 0.7058, 0.2021], ["H", "4a", 0.1699, 0.7235, 0.9898], ["H", "4a", 0.1408, 0.1775, 0.9313], ["H", "4a", 0.1941, 0.4653, 0.5615], ["H", "4a", 0.2628, 0.5232, 0.9082], ["O", "4a", 0.0114, 0.4664, 0.0061], ["S", "4a", 0.2004, 0.127, 0.1936]], "relaxed_in": "r²SCAN+rVV10", "starting_structure": "a measured one from the Crystallography Open Database"}, "values": {"r²SCAN_gap_without_the_coupling_eV": 3.69, "r²SCAN_gap_with_the_coupling_eV": 3.69, "valence_top_at": "Γ", "conduction_bottom_at": "near k = (0.46, 0.25, 0)", "valence_spin_splitting_meV": 0, "valence_spin_splitting_coefficient_α_eV_Å": "under 0.05", "conduction_spin_splitting_meV": 1}, "ground_state": {"method": "r²SCAN+rVV10", "program": "dft", "energy_above_hull_meV_per_atom": 227, "magnetic_order": "none"}, "notes_on_the_results": {"notes": ["Without the coupling, neither edge is a threefold level that lies clear of the other bands, so no split-off energy is given.", "Spins at the valence edge: the band's two branches lie within 1 meV of each other. Near Γ they have no splitting that is linear in k, or one with a coefficient under 0.05 eV Å.", "Spins at the conduction edge: the band's two branches lie within 1 meV of each other. The edge is a valley away from the k-points at which time reversal makes them meet, so it has no linear coefficient."]}, "run_times": {"this_property": ["r²SCAN single point (52 atoms, 18 k-points): 36 s on 4 vCPUs (Intel Xeon).", "r²SCAN single point (52 atoms, 72 k-points): 23 s on 16 vCPUs (Intel Xeon).", "r²SCAN single point with band energies, 4 runs (52 atoms, 18 k-points): from 7 s (bands at 20 k-points) to 30 s (bands at 30 k-points) on 16 vCPUs, summing to 71 s.", "r²SCAN+SOC single point with band energies (52 atoms, 18 k-points, with a search for the band edges over many further k-points): 2.5 min on 16 vCPUs (Intel Xeon).", "Together these used 67 vCPU-minutes."]}}